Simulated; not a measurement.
{"title": "First ligand exchange, on α-cristobalite SiO₂(101) with 4.9 single silanols per nm²: Si₂Cl₆ binds at O–H and loses Cl as HCl, helped by one NMe₃ from the gas, which leaves bound to the hydrogen halide", "sort": "first ligand exchange", "process": "Steps of this sort occur in a precursor's half-cycle of atomic layer deposition. These molecules and this surface are one of many combinations that were calculated for comparison, and need not be a working process.", "equation": "O–H* + Si₂Cl₆ + NMe₃ → O–Si(SiCl₃)Cl₂* + NMe₃·HCl", "notation": "A star marks what is bound to the surface. SiCl₃ is trichlorosilyl. Energies from the gas include the helping molecule's own adsorption.", "surface": "α-cristobalite SiO₂(101) with 4.9 single silanols per nm²", "molecules": ["Si₂Cl₆, hexachlorodisilane (HCDS)", "NMe₃, trimethylamine"], "series": [{"series": "on α-cristobalite SiO₂(101) with 4.9 single silanols per nm²: a precursor of Si binds at O–H and loses Cl as HCl, helped by one NMe₃ from the gas, which leaves bound to the hydrogen halide", "what_changes": "the rest of the precursor", "here": "Si₂Cl₆"}, {"series": "on α-cristobalite SiO₂(101) with 4.9 single silanols per nm²: Si₂Cl₆ binds at O–H and loses Cl as HCl, with or without a helper, whose own adsorption counts in energies from the gas", "what_changes": "the helping molecule", "here": "one NMe₃ from the gas, which leaves bound to the hydrogen halide"}], "method": {"slab": "The slab was cut from the bulk crystal, with two sheets of tetrahedra. Its lowest layers are held at the bulk's places, and their cut bonds are capped with H. Its top was annealed with the learned potential PET-MAD-S 1.6, and r²SCAN+rVV10 then chose among several forms. The cell has r²SCAN+rVV10's own lattice constants. For this record DFT relaxed all but the 40 held atoms of the slab's 112 (Si₃₂H₁₆O₆₄), in a periodic cell of 12.86 by 12.86 Å at 99° (1.63 nm²) that is 27.5 Å high. Any DFT that went into making the slab beforehand, as for its lattice constants, was done in our DFT code, another plane-wave PAW code.", "dft": "Plane-wave PAW DFT in VASP 6.6.1, with a cutoff of 500 eV, the Γ point alone, Gaussian smearing of 0.01 eV and a dipole correction. Each gas is one molecule in a box, at the same cutoff. The PAW datasets are VASP's C_GW_new, Cl_h, H_GW, N_GW_new, O_GW_new and Si, whose projectors are applied in real space on slabs. Structures were converged on r²SCAN+rVV10's own forces, to 0.03 eV/Å unless a doubt says otherwise, by our optimiser, in which a learned potential only chooses the next point. Each energy is then a single point from a fresh start, with its total moment held at a whole number. Where a closed shell on a slab had orbitals that polarise easily, or a narrow gap, a start with opposed moments was tried too, and a triplet if that won, if the gap was narrow or, in r²SCAN+rVV10, if one atom had filled and empty levels close together. A molecule with a small gap was tried at other total moments. Other methods began from r²SCAN+rVV10's moments, and on a slab kept an open shell's total. The lowest state is given, and that search can miss a lower one. The values in HSE06-D3(BJ), rev-vdW-DF2 and RPBE are such single points on r²SCAN+rVV10's structures, and not those methods' own minima or saddles. RPBE has no dispersion term, so can put a state that dispersion binds, as it does a large adsorbed molecule, far too high. Short launches in RPBE start each run, seed its spins, and print the charges of r²SCAN+rVV10's orbitals, which they then hold still. Their energies and forces, of which VASP can warn, aren't used.", "search": "Paths were searched with the potential PET-MAD (PET-MAD-S 1.6, learned from r²SCAN without spin), with D3(BJ) added. From 4 choices of reacting atoms it relaxed 315 poses with the bonds half made, tried to climb from 35 of them to saddles, and drove the bonds from 20 other starts, and found 22 paths, repeats included. A second learned potential made 164 further searches for saddles and relaxed 200 poses of the adsorbed gas. The path that is given began as the second potential's proposal. 8 of the lowest paths were then tried in DFT. The record gives one that runs downhill from the gas if there is one, and otherwise the lowest, preferring those without side reactions. Each saddle has a negative curvature in DFT, and was followed down on both sides. A lower path, or another reaction altogether, may exist. Any barrier between the gas and the path's start wasn't searched for in DFT.", "clusters": "A value “on a cluster” is the slab's in HSE06-D3(BJ), plus the named method's less HSE06-D3(BJ)'s on C3H17Cl6NO2Si4, which is cut from each structure around the reacting atoms, with H on its 6 cut bonds. A gas is its own cluster. Those runs are PySCF's, all-electron and scalar-relativistic (X2C), with density fitting and no counterpoise correction. The functionals are in x2c-TZVPPall with added diffuse functions, and the VV10 and rVV10 terms are evaluated on densities that were converged without them. Whatever the cluster leaves out, such as most of a molecule's binding by dispersion, stays the hybrid's. As a test of the cut, the change from r²SCAN+rVV10 to HSE06-D3(BJ) in the barrier differs by 0.01 eV between cluster and slab, or 1% of that value. In six other cases, ωB97M-V's values on a cluster lay a mean 0.07 eV (6%) from its values on the whole slab in our DFT code, mostly binding more, and 0.19 eV (25%) for one adsorption.", "zero_point_terms": "They are harmonic, from the vibrations of 12 atoms at and around the reacting bonds, with all the others held. Each is for r²SCAN+rVV10's own states, and needn't suit a method whose value is between others. None is given for a value whose free molecule isn't wholly among those atoms. DFT's are from central differences of 0.03 Å, which soften the turning of an X–H, so that a free H₂'s or HF's reads up to about 200i cm⁻¹. "}, "known_errors": ["This sort of step missed our check against measurements. Against 4 measured apparent activation energies, of silanes with silica's OH and of water with Al–CH₃, with zero-point terms added, r²SCAN+rVV10 was off by 0.27 eV on average (31% of their mean size), and too low in 2. On the same structures the error was 0.26 eV (30%) in HSE06-D3(BJ), 0.28 eV (33%) in rev-vdW-DF2, 0.48 eV (56%) in RPBE. Of 5 differences over 0.3 eV between those cases, r²SCAN+rVV10 had the right sign in 3, and was off by 0.45 eV (55%) on average. One reference was measured in supercritical CO₂, and one is our slope through two measured rates. No barrier of a metal precursor, or on a nitride, was checked. As a rough test of energies, one molecule's ligand exchanges in r²SCAN+rVV10 released this share of a whole cycle's measured heat, which includes the film's condensation: 72% for Al₂O₃. These checks, and any counts of repeated searches, are from calculations in our DFT code, another code. On our DFT code's structures for 81 cases, VASP's barriers and energies differed from that code's by a mean 0.016 eV in r²SCAN+rVV10 (1.4% of their mean size), by 0.009 eV or less in HSE06-D3(BJ) and RPBE (under 1%), and by 0.031 eV in rev-vdW-DF2 (3%). In the 38 quickest of 64 cases that were repeated whole, r²SCAN+rVV10's values differed by a median 0.013 eV (1%). But three of those searches ended with another path or site, and had values up to fourfold, or 1.5 eV, apart.", "In 97 random steps of this kind, searched with one potential, a second search with twice the tries found a path more than 0.1 eV lower, or one with no barrier, in 16, where barriers averaged 0.9 eV. Three slower ones hadn't ended, and neither search can find a mechanism that wasn't among its routes.", "In our DFT code, a finer k-mesh moved barriers and reaction energies by under 0.01 eV on average (under 1%), and by 0.17 eV at most.", "Energies are electronic ones, extrapolated to no smearing, with no zero-point, thermal or entropy terms and no spin–orbit coupling. They hold for this slab and coverage, and the slab's size wasn't varied for this case."], "doubts": ["Some of these results are doubtful; see the notes after them."], "reacting_bonds": {"site_and_mechanism": "at an OH bonded to one Si, with that group's own hydrogen", "bonds_to_form": ["Si113–O105"], "bonds_to_break": ["O105–H109", "Si113–Cl118"], "pairs_that_the_search_drew_together": ["H109–N122", "H109–Cl118"]}, "outcome": "Two saddles were found on the path. The path's largest rise is from the path's end to the products apart.", "values": [{"quantity": "barrier, with further reactions"}, {"quantity": "saddle's energy from the gas"}, {"quantity": "reverse barrier, with further reactions"}, {"quantity": "largest rise, with further reactions"}, {"quantity": "adsorption energy", "definition": "The energy of the adsorbed complex less that of the reactants apart. It's negative where the gas binds, before it reacts. Only places near the reacting sites were searched.", "eV": {"r²SCAN+rVV10": -1.52, "HSE06-D3(BJ)": -1.6, "rev-vdW-DF2": -1.44, "RPBE": 0.25, "ωB97M-V on a cluster": -1.52}, "agreement": "The slab's 3 methods with dispersion agree on the sign, and span 0.16 eV, or 11% of r²SCAN+rVV10's value. RPBE, without dispersion, has the opposite sign to r²SCAN+rVV10."}, {"quantity": "reaction energy", "definition": "The energy of the products apart less that of the reactants apart. It's negative where the step releases energy. The surface after was relaxed from this path's end, and may not be in its lowest form.", "eV": {"r²SCAN+rVV10": -1.32, "HSE06-D3(BJ)": -1.42, "rev-vdW-DF2": -1.16, "RPBE": -0.37, "ωB97M-V on a cluster": -1.35}, "agreement": "The slab's 3 methods with dispersion agree on the sign, and span 0.26 eV, or 20% of r²SCAN+rVV10's value. RPBE, without dispersion, has the same sign as r²SCAN+rVV10."}, {"quantity": "reaction energy to the lowest product found", "definition": "The same equation's energy, to the lowest product of a separate search over sites and conformers, which a learned potential proposed and DFT relaxed. No path to that product was calculated. This case's series take this value. Its route or site, before it relaxed: at an OH bonded to one Si, with that group's own hydrogen, with NMe₃ taking the proton. It's the lower of the two in r²SCAN+rVV10, but in RPBE the product of the plain reaction energy lies lower.", "eV": {"r²SCAN+rVV10": -1.46, "HSE06-D3(BJ)": -1.52, "rev-vdW-DF2": -1.3, "RPBE": -0.29}, "agreement": "The slab's 3 methods with dispersion agree on the sign, and span 0.22 eV, or 15% of r²SCAN+rVV10's value. RPBE, without dispersion, has the same sign as r²SCAN+rVV10."}, {"quantity": "reaction energy before anything leaves, with further reactions"}, {"quantity": "desorption energy of what leaves, with further reactions"}], "notes": ["Where two minima follow each other on the path, the saddle between them wasn't located. They can differ in conformation or in bonding.", "No rate is given, since the barrier or the vibrations that were calculated don't support one.", "HSE06-D3(BJ)'s exact exchange is on VASP's coarser grid (PRECFOCK = Fast). "], "states": {"about": "All of these are r²SCAN+rVV10's, unless a key names another method. An atom's number is its place in the cell, and a bonded neighbour is any atom within about 1.3 times the sum of the covalent radii, which at a saddle can be a mere contact. Energies count from the surface before the step, with any arriving gas far away. An imaginary wavenumber is from DFT's curvature along a direction that the optimiser's model gave, so its size is roughly a lower limit. Stiff vibrations are the harmonic ones above 1300 cm⁻¹, of the atoms around the reacting bonds alone. A slab's gap and edges are those of the whole thin slab at its k-points, surface states and underside included, so they aren't the material's own. Where a molecule has no bound empty level, its LUMO is a state of its box. The dipole is the whole cell's, and is positive where its positive end is on top. Bader's charges are from VASP's smooth valence density, in basins that critic2 found, and in tests lay up to 0.23 e from those of our DFT code (about 6% of Si's, and 10% of H's). Bader's charges are left out where their basins were doubtful, and on a slab with covalent bonds between like atoms, where their signs can mislead. Hirshfeld's are on another scale, and are usually several times smaller. ", "in_order": [{"state": "the surface before the step", "is": "a minimum", "lengths_Å": {"O105–H109": 0.96}, "stiff_vibrations_per_cm": [3773], "bonded_neighbours_Å": {"O105": "H109 0.96, Si81 1.63", "H109": "O105 0.96"}, "bader_charges_e": {"O105": -1.49, "H109": 0.69}, "hirshfeld_charges_e": {"O105": -0.28, "H109": 0.17}, "gap_eV": {"r²SCAN+rVV10": 6.71, "HSE06-D3(BJ)": 7.75}, "band_edges_from_the_vacuum_eV": {"r²SCAN+rVV10": {"highest_filled": -8.31, "lowest_empty": -1.6}, "HSE06-D3(BJ)": {"highest_filled": -9.2, "lowest_empty": -1.44}}, "dipole_e_Å": -0.1}, {"state": "the first arriving gas", "is": "a molecule of Si₂Cl₆", "lengths_Å": {"Si113–Cl118": 2.03}, "bonded_neighbours_Å": {"Cl118": "Si113 2.03"}, "hirshfeld_charges_e": {"Si113": 0.26, "Cl118": -0.09}, "homo_lumo_gap_eV": {"r²SCAN+rVV10": 6.09, "HSE06-D3(BJ)": 6.83}}, {"state": "the second arriving gas", "is": "a molecule of C₃H₉N", "bonded_neighbours_Å": {"N122": "C124 1.45, C121 1.45, C123 1.45"}, "bader_charges_e": {"N122": -1.11}, "hirshfeld_charges_e": {"N122": -0.11}, "homo_lumo_gap_eV": {"r²SCAN+rVV10": 4.93, "HSE06-D3(BJ)": 5.36}}, {"state": "the adsorbed complex", "is": "a minimum off the path, the lowest that was found with the gas whole, which may lie at another site", "energy_eV": -1.52, "lengths_Å": {"Si113–Cl118": 2.03, "N122–H109": 1.54, "N122–O105": 2.59}, "stiff_vibrations_per_cm": [1347, 2214], "bonded_neighbours_Å": {"O105": "H109 1.05, Si81 1.60", "H109": "O105 1.05", "Cl118": "Si113 2.03", "N122": "C121 1.46, C123 1.46, C124 1.47"}, "bader_charges_e": {"O105": -1.51, "H109": 0.64, "Si113": 2.2, "Cl118": -0.72, "N122": -1.13, "sum over the atoms from the gas": 0.12}, "hirshfeld_charges_e": {"O105": -0.33, "H109": 0.09, "Si113": 0.27, "Cl118": -0.04, "N122": -0.04}, "gap_eV": {"r²SCAN+rVV10": 4.51, "HSE06-D3(BJ)": 5.46}, "dipole_e_Å": 0.26}, {"state": "the path's start", "is": "a minimum", "energy_eV": -1.36, "lengths_Å": {"Si113–O105": 3.54, "O105–H109": 0.97, "Si113–Cl118": 2.03, "H109–N122": 4.04, "H109–Cl118": 3.75}}, {"state": "saddle 1", "is": "a saddle", "energy_eV": -1.1, "lengths_Å": {"Si113–O105": 2.23, "O105–H109": 0.98, "Si113–Cl118": 2.06, "H109–N122": 4.03, "H109–Cl118": 2.89}, "angles_deg": {"H109–O105–Si113": 109, "Cl118–Si113–O105": 82}, "stiff_vibrations_per_cm": [3473], "bonded_neighbours_Å": {"O105": "H109 0.98, Si81 1.66, Si113 2.23", "H109": "O105 0.98", "Cl118": "Si113 2.06", "N122": "C124 1.47, C123 1.47, C121 1.47"}, "bader_charges_e": {"O105": -1.52, "H109": 0.71, "Si113": 2.36, "Cl118": -0.71, "N122": -1.13}, "hirshfeld_charges_e": {"O105": -0.24, "H109": 0.14, "Si113": 0.28, "Cl118": -0.05, "N122": -0.03}, "gap_eV": {"r²SCAN+rVV10": 4.88, "HSE06-D3(BJ)": 5.8}, "dipole_e_Å": -0.07}, {"state": "intermediate 1", "is": "a minimum", "energy_eV": -2.25, "lengths_Å": {"Si113–O105": 1.66, "O105–H109": 2.77, "Si113–Cl118": 2.14, "H109–N122": 3.22, "H109–Cl118": 3.86}, "stiff_vibrations_per_cm": [3448], "bonded_neighbours_Å": {"O105": "Si81 1.61, Si113 1.66", "H109": "O97 0.98", "Cl118": "Si113 2.14", "N122": "H101 1.05, C123 1.49, C124 1.49, C121 1.49"}, "bader_charges_e": {"O105": -1.63, "H109": 0.68, "Si113": 2.47, "Cl118": -0.75, "N122": -1.16}, "hirshfeld_charges_e": {"O105": -0.33, "H109": 0.13, "Si113": 0.3, "Cl118": -0.13, "N122": 0.04}, "gap_eV": {"r²SCAN+rVV10": 4.77, "HSE06-D3(BJ)": 5.42}, "dipole_e_Å": -0.1, "other_bonds_since_the_reactants": "O97–H109 and H101–N122 formed, and O97–H101 parted"}, {"state": "intermediate 2", "is": "a minimum", "energy_eV": -1.07, "lengths_Å": {"Si113–O105": 1.8, "O105–H109": 1.01, "Si113–Cl118": 2.26, "H109–N122": 3.75, "H109–Cl118": 2.52}}, {"state": "saddle 2", "is": "a saddle", "energy_eV": -0.94, "lengths_Å": {"Si113–O105": 1.76, "O105–H109": 1.04, "Si113–Cl118": 2.64, "H109–N122": 4.17, "H109–Cl118": 1.9}, "angles_deg": {"H109–O105–Si113": 100, "Cl118–Si113–O105": 73}, "stiff_vibrations_per_cm": [2537], "bonded_neighbours_Å": {"O105": "H109 1.04, Si81 1.72, Si113 1.76", "H109": "O105 1.04", "Cl118": "Si113 2.64", "N122": "C123 1.46, C124 1.46, C121 1.46"}, "bader_charges_e": {"O105": -1.57, "H109": 0.68, "Si113": 2.05, "Cl118": -0.68, "N122": -1.15}, "hirshfeld_charges_e": {"O105": -0.17, "H109": 0.13, "Si113": 0.31, "Cl118": -0.2, "N122": -0.04}, "gap_eV": {"r²SCAN+rVV10": 4.24, "HSE06-D3(BJ)": 5.22}, "dipole_e_Å": 0.01}, {"state": "the path's end", "is": "a minimum", "energy_eV": -2.73, "lengths_Å": {"Si113–O105": 1.62, "O105–H109": 3.26, "Si113–Cl118": 3.24, "H109–N122": 3.07, "H109–Cl118": 1.92}, "stiff_vibrations_per_cm": [2756], "bonded_neighbours_Å": {"O105": "Si113 1.62, Si81 1.63", "H109": "O97 1.01", "Si113": "O105 1.62, Cl119 2.05, Cl120 2.09, Si115 2.35", "Cl118": "none", "N122": "H101 1.05, C124 1.49, C123 1.49, C121 1.49"}, "bader_charges_e": {"O105": -1.62, "H109": 0.7, "Si113": 2.16, "Cl118": -0.74, "N122": -1.17}, "hirshfeld_charges_e": {"O105": -0.3, "H109": 0.09, "Si113": 0.33, "Cl118": -0.29, "N122": 0.04}, "gap_eV": {"r²SCAN+rVV10": 4.97, "HSE06-D3(BJ)": 5.82}, "dipole_e_Å": 0.21, "other_bonds_since_the_reactants": "O97–H109 and H101–N122 formed, and O97–H101 parted"}, {"state": "the surface after the step", "is": "a minimum", "lengths_Å": {"Si113–O105": 1.61}, "bonded_neighbours_Å": {"O105": "Si113 1.61, Si81 1.62", "Si113": "O105 1.61, Cl119 2.04, Cl120 2.05, Si115 2.34"}, "bader_charges_e": {"O105": -1.62, "Si113": 2.34}, "hirshfeld_charges_e": {"O105": -0.3, "Si113": 0.33}, "gap_eV": {"r²SCAN+rVV10": 6.04, "HSE06-D3(BJ)": 6.82}, "band_edges_from_the_vacuum_eV": {"r²SCAN+rVV10": {"highest_filled": -7.7, "lowest_empty": -1.66}, "HSE06-D3(BJ)": {"highest_filled": -8.25, "lowest_empty": -1.42}}, "dipole_e_Å": 0.12}, {"state": "the leaving gas", "is": "a molecule of C₃H₁₀NCl", "lengths_Å": {"H109–N122": 1.2, "H109–Cl118": 1.62}, "stiff_vibrations_per_cm": [1305, 1423, 1423], "bonded_neighbours_Å": {"H109": "N122 1.20, Cl118 1.62", "Cl118": "H109 1.62", "N122": "H109 1.20, C123 1.47, C121 1.47, C124 1.47"}, "bader_charges_e": {"H109": 0.48, "Cl118": -0.73, "N122": -1.13}, "hirshfeld_charges_e": {"H109": 0.05, "Cl118": -0.46, "N122": 0.01}, "homo_lumo_gap_eV": {"r²SCAN+rVV10": 5.29, "HSE06-D3(BJ)": 5.58}}]}, "structures": {"about": "Positions in Å of the reacting groups and the atoms that hold them, with the vacuum along +z. The slab is periodic in its plane, so two bonded atoms may be printed a cell apart. The minima and saddles are r²SCAN+rVV10's."}, "notes_on_the_results": {"doubts": ["Intermediate 2 lies 1.18 eV above intermediate 1. No path up to it was converged, so a higher saddle may lie there.", "By intermediate 1, O97–H109 and H101–N122 formed, and O97–H101 parted too. The equation doesn't show that, and the energies include it.", "The barrier counts from intermediate 1, in which a bond has already changed, and which lies 0.73 eV below the whole adsorbed gas."]}, "run_times": ["search for the step's paths with the learned potential PET-MAD and D3(BJ) (133 atoms): 10,496 s on 16 vCPUs (AMD EPYC).", "first guesses at the step's saddles with the learned potential PET-MAD and D3(BJ) (133 atoms): 568 s on 16 vCPUs (AMD EPYC).", "searches for saddles and their ends with a learned potential, and not DFT, 3 runs (133 atoms): 19 to 345 s each on one shared H100.", "relaxations with a learned potential, and not DFT, 2 runs (118 to 133 atoms): 29 to 49 s each on one shared H100.", "checks of the proposed structures with the learned potential PET-MAD and D3(BJ), 2 runs (133 atoms): 93 to 1,676 s each on 8 vCPUs (AMD EPYC, Intel Xeon).", "search for the lowest product with the learned potential PET-MAD and D3(BJ) (133 atoms): 397 s on 16 vCPUs (AMD EPYC).", "single points of a molecule or a capped cluster in HSE06-D3(BJ), ωB97M-V, r²SCAN+rVV10, in a triple-zeta basis, in PySCF, 4 runs (8 to 15 atoms): 41 to 80 s each on 8 vCPUs (AMD EPYC, Intel Xeon).", "single points of a molecule or a capped cluster in HSE06-D3(BJ), ωB97M-V, r²SCAN+rVV10, in a triple-zeta basis, in PySCF, 6 runs (18 to 33 atoms): 147 to 715 s each on 16 vCPUs (AMD EPYC, Intel Xeon)."]}